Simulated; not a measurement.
{"formula": "CaCe2PN5", "space_group": "I4/mcm", "property": "effective masses", "method": {"name": "r²SCAN without spin–orbit coupling or phonons, as the bare bands' conductivity masses, averaged over each edge's carriers at 300 K", "program": "The DFT code and BoltzTraP2 26.3.1"}, "notes": ["A carrier's mass is the harmonic mean over directions.", "The distance to the next band is the least at one k-point, among the states within 0.1 eV of the edge.", "A density-of-states mass gives the effective density of states at 300 K, and can lie under the conductivity mass where a band isn't parabolic.", "Coordinates of k are in the reciprocal axes of the conventional cell."], "caution": "Some of these results are doubtful; see the notes after them.", "values": {"electron_mass_mₑ": 9.7, "electron_masses_by_direction_mₑ": {"in the ab plane": 11, "along c": 8.1}, "electron_density_of_states_mass_mₑ": 8.0, "effective_density_of_conduction_states_at_300_K_per_cm3": 5.6e+20, "conduction_bottom_at": "Γ", "distance_to_the_next_conduction_band_eV": 0.0, "hole_mass_mₑ": 0.6, "hole_masses_by_direction_mₑ": {"in the ab plane": 0.6, "along c": 0.61}, "hole_density_of_states_mass_mₑ": 0.58, "effective_density_of_valence_states_at_300_K_per_cm3": 1.1e+19, "valence_top_at": "zone-boundary point k = (0, 0, 1)", "distance_to_the_next_valence_band_eV": 0.21}, "structure": {"cell": {"a": 6.657, "c": 10.567}, "sites": [["Ca", "4a", 0, 0, 0.25], ["Ce", "8h", 0.1864, 0.6864, 0], ["P", "4b", 0, 0.5, 0.25], ["N", "4c", 0, 0, 0], ["N", "16l", 0.1342, 0.6342, 0.3501]], "relaxed_in": "r²SCAN", "starting_structure": "a calculated one from the Alexandria database"}, "ground_state": {"method": "r²SCAN", "program": "dft", "energy_above_hull_meV_per_atom": 25, "magnetic_order": "none"}, "notes_on_the_results": {"notes": ["The gap of these bands, 0.62 eV, is well under HSE06's with spin–orbit coupling, 1.45, so their edges may be other states than the real ones, or have other shapes.", "The conduction band may be cerium's 4f, which r²SCAN misplaces.", "The remaining notes are on the crystal's structure and ground state.", "At its size, the gap in r²SCAN is typically 20 to 40% too narrow, by our tests, and can be under half the real one."], "on_the_method": {"known_error": "We have no test on bands as narrow as its electrons', whose masses depend strongly on the functional, and whose real carriers often hop as small polarons."}}, "run_times": {"this_property": ["r²SCAN single point with band energies (18 atoms, 5×5×5 k-mesh, bands at 30 k-points): 27 s on 4 vCPUs (Intel Xeon).", "r²SCAN single point with band energies, 4 runs (18 atoms, 5×5×5 k-mesh): from 9 s (bands at 52 k-points) to 35 s (bands at 320 k-points) on 16 vCPUs, summing to 88 s.", "BoltzTraP2, band interpolation and Boltzmann transport (18 atoms, 19 bands, 228 irreducible k-points): 11 s on 4 vCPUs (AMD EPYC).", "Together these used 26 vCPU-minutes."]}}